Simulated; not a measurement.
{"formula": "UCr2Al20", "space_group": "Fd-3m", "property": "surface energy and work function", "of": {"face": "(1 1 1)", "terminations": ["U, with 3 Al at 0.56 Å beneath it as cut", "3 Al, with 3 Al at 0.26 Å and 6 Al at 0.97 Å beneath it as cut"]}, "method": {"name": "r²SCAN on a slab", "program": "dft", "known_error": "In our r²SCAN tests on four faces of Fe and Ni, work functions were 0.25 to 1.0 eV too low, and Fe's mean surface energy matched measurement; other magnets' are untested."}, "notes": ["The slab was started in the crystal's magnetic order, and no other was tried at the face.", "Its f electrons can settle in other orbitals than the crystal's, which isn't checked directly. In our tests that moved a metal's surface energy by about 0.1 J/m², and made an oxide's far too high.", "The surface stress is rough: in our test on one face of a metal, it went from 0.8 to 1.9 N/m with the mesh and the thickness.", "The moments are sizes, for each element's outermost atoms, however deep those lie. Each is within a sphere whose radius is about 0.4 of its atom's shortest bond, so a change in that bond at the face changes the value by that alone.", "The cut breaks 33.8 Al–Al (2.68 to 3.06 Å), 11.3 U–Al (3.10 to 3.17 Å) and 3.4 Cr–Al (2.54 Å) bonds per nm², for the two new faces together.", "The slab's two sides differ, so its energy and stress are their means, and any pair of numbers is in the order of the terminations.", "The slab is bare and stoichiometric. A learned potential (PET-OMat) chose its cut and starting positions, from which r²SCAN relaxed it, with its middle held. A reconstruction may have been missed, and no other thickness was tried.", "The values leave out spin–orbit coupling.", "The remaining notes are on the crystal's structure and ground state.", "A partly filled 5f shell has several states in r²SCAN, and a calculation can end in one that is up to 0.1 eV per atom above the lowest, with another gap and another ranking of the magnetic orders. In our tests, r²SCAN's volumes for metals with moments on uranium ran from 4% too small to 7% too large.", "DFT can miss strong correlation in the 5f bands of uranium, so the real states at the Fermi level may be quite different.", "r²SCAN can give a metal moments that are too large, or that the real one lacks, and can choose the wrong order."], "caution": "Some of these results are doubtful; see the notes after them.", "structure": {"origin_choice": 2, "cell": {"a": 14.32}, "sites": [["U", "8a", 0.125, 0.125, 0.125], ["Cr", "16d", 0.5, 0.5, 0.5], ["Al", "16c", 0, 0, 0], ["Al", "48f", 0.4889, 0.125, 0.125], ["Al", "96g", 0.0589, 0.0589, 0.3254]], "relaxed_in": "r²SCAN", "starting_structure": "a calculated one from the Materials Project", "slab": {"atoms": 92, "thickness_A": 16.5, "surface_cell": {"a": 10.13, "b": 10.13, "gamma": 120.0}}}, "values": {"mean_surface_energy_J_per_m2": 1.16, "work_function_eV": [3.83, 4.4], "mean_tensile_surface_stress_averaged_over_directions_N_per_m": 2.0, "outer_atoms_move_out_from_slab_middle_A": [{"U": -0.21}, {"Al": -0.01}], "moment_within_spheres_of_topmost_atoms_μB": [{"U": 2.55, "Cr": 3.06}, {"U": 2.14, "Cr": 1.62}], "their_moment_within_spheres_in_the_crystal_μB": [{"U": 2.12, "Cr": 1.8}, {"U": 2.12, "Cr": 1.8}]}, "ground_state": {"method": "r²SCAN", "program": "dft", "energy_above_hull_meV_per_atom": 0, "magnetic_order": "ferromagnetic"}, "notes_on_the_results": {"notes": ["Those differ slightly, which adds to the error of any difference between the runs, and can by itself fail a check.", "Another cut of this face gives 1.22 J/m², as the mean of its two sides.", "The remaining notes are on the crystal's structure and ground state.", "Learned potentials relaxed some other structures of this formula and put them higher, and DFT didn't calculate them, so one may still be lower.", "The ground state's moments on uranium are the spins alone, without the orbital moments that spin–orbit coupling brings. The real moments on uranium, and their order, may be quite different, and in many such metals they vanish."]}, "run_times": {"this_property": ["The learned potential PET-OMat, first guess at the structure, which DFT may not use (46 atoms): 7 s on 4 vCPUs (AMD EPYC).", "The learned potential PET-OMat, screening and relaxations of candidate slabs, 5 runs: from 8 s (at most 96 atoms) to 3.2 min (at most 200 atoms, 6 faces) on 16 vCPUs (Intel Xeon), summing to 6.7 min.", "r²SCAN relaxation in a fixed cell, 5 runs (spin-polarised, cell with vacuum): from 4.5 min to 14 min (both of those: 92 atoms, 16 k-points, 6 steps) on 16 vCPUs (Intel Xeon), summing to 45 min.", "r²SCAN single point, 8 runs (spin-polarised): from 3.4 min (92 atoms, 36 k-points, cell with vacuum) to 14 min (138 atoms, 24 k-points, cell with vacuum) on 16 vCPUs, summing to 61 min.", "r²SCAN relaxation in a fixed cell (92 atoms, 16 k-points, spin-polarised, cell with vacuum, 5 steps): 63 min on 16 vCPUs (Intel Xeon).", "r²SCAN single point (92 atoms, 36 k-points, spin-polarised, cell with vacuum): 61 min on 16 vCPUs (Intel Xeon).", "Together these used 63 vCPU-hours.", "These runs were for 6 cuts of its faces together."]}}